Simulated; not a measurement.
{"formula": "Sr2Ca2As2O", "space_group": "I4/mmm", "property": "dielectric response", "method": {"name": "r²SCAN perturbation theory for the field, and r²SCAN+rVV10 finite displacements for the vibrations, at 0 K", "program": "dft", "known_error": "In our tests against measurements, in r²SCAN, electronic permittivities of main-group and closed-shell compounds were typically 4% too high (65 crystals), and static ones under 20 were 4% off (85, mostly measured at room temperature)."}, "notes": ["In our tests on crystals that have gaps under 1.5 eV and no Pb or Bi, the electronic permittivity was up to 40% off.", "The indices and the reflectance, at normal incidence, hold well below the gap and above the vibrations, and the polarisability is by Clausius and Mossotti's relation. A single permittivity is a mean over directions, and the single index and the reflectance follow from the mean electronic permittivity. The principal indices are listed lowest first, and the birefringence is their spread.", "Tensors have x along a and y in the plane of a and b, and a Born tensor is that of the atom at its site's listed position, with a row for each direction of the field.", "The listed frequencies are harmonic, at Γ and transverse, with each degenerate set given once. Stability away from Γ wasn't calculated.", "The remaining notes are on the crystal's structure and ground state.", "The gap in r²SCAN+rVV10 is typically 20 to 30% too narrow, by our tests."], "caution": "Some of these results are doubtful; see the notes after them.", "values": {"static_permittivity": 17.8, "electronic_permittivity": 6.77, "ionic_permittivity": 11.1, "refractive_index": 2.6, "principal_refractive_indices": [2.536, 2.634, 2.634], "birefringence": 0.098, "reflectance_below_the_gap": 0.198, "electronic_polarisability_Å3_per_formula_unit": 26.7, "static_permittivity_tensor": [[18.0, 0, 0], [0, 18.0, 0], [0, 0, 17.6]], "electronic_permittivity_tensor": [[6.94, 0, 0], [0, 6.94, 0], [0, 0, 6.43]], "born_charges_e": [{"site": "Sr", "mean": 2.34, "tensor": [[2.4, 0, 0], [0, 2.4, 0], [0, 0, 2.22]]}, {"site": "Ca", "mean": 2.27, "tensor": [[2.65, 0, 0], [0, 2.03, 0], [0, 0, 2.14]]}, {"site": "As", "mean": -3.09, "tensor": [[-3.13, 0, 0], [0, -3.13, 0], [0, 0, -3.02]]}, {"site": "O", "mean": -3.05, "tensor": [[-3.24, 0, 0], [0, -3.24, 0], [0, 0, -2.67]]}], "infrared_active_frequencies_cm-1": [104, 128, 144, 174, 252, 300, 389], "permittivity_that_each_adds": [2.76, 3.09, 3.34, 0.12, 0.36, 0.5, 0.89], "other_optical_frequencies_cm-1": [91, 124, 137, 145, 162], "highest_polar_longitudinal_frequency_cm-1": 431}, "structure": {"cell": {"a": 4.6, "c": 16.058}, "sites": [["Sr", "4e", 0, 0, 0.1702], ["Ca", "4c", 0, 0.5, 0], ["As", "4e", 0, 0, 0.3682], ["O", "2a", 0, 0, 0]], "relaxed_in": "r²SCAN+rVV10", "starting_structure": "a calculated one, made by putting other elements into a structure from the Materials Project or the Crystallography Open Database and relaxing it with the learned potential PET-OMat"}, "ground_state": {"method": "r²SCAN+rVV10", "program": "dft", "energy_above_hull_meV_per_atom": 0, "magnetic_order": "none"}, "notes_on_the_results": {"notes": ["The least direct gap is only 1.44 eV in r²SCAN+rVV10, whose gaps are usually too narrow, so the electronic permittivity and the figures that grow with it may be too large. In our tests r²SCAN's ε∞ was 7% above measurement in GaAs, but 29% in Cu₂O, whose band edge has d states.", "Of the 11.1 that the ions add to the mean permittivity, 3.34 comes from the vibration at 144 cm⁻¹ (kinetic energy 57% Ca and 40% As), 3.09 from that at 128 cm⁻¹ (52% Sr, 34% As and 14% O) and 2.76 from that at 104 cm⁻¹ (57% Sr, 24% As and 18% Ca). The polar vibrations' mean frequency, weighted by what each adds and taken over inverse squares, is 133 cm⁻¹.", "The lowest optical vibration's kinetic energy is 63% Sr and 37% As, and the highest one's 78% O and 22% Ca.", "The structure's symmetry forbids piezoelectricity."]}, "run_times": {"this_property": ["r²SCAN+rVV10 finite-difference Γ-point phonons with their ground state (7 atoms, 147 k-points): 24 s on 16 vCPUs (AMD EPYC).", "r²SCAN DFPT permittivity and Born charges with their ground state (7 atoms, 147 k-points, 1,176-point k-mesh for the density and further k-points of its own for the field's response): 40 s on 16 vCPUs (AMD EPYC).", "Together these used 17 vCPU-minutes."]}}